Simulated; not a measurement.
{"formula": "Sr2Ag3GaSn4", "space_group": "P-4m2", "property": "relaxed structure and formation energy", "method": {"name": "r²SCAN", "program": "dft", "known_error": "On alloys and other crystals with few anions or none in our tests, it missed measured formation enthalpies by 0.05 eV per atom and volumes by 1.5% on average. Its competing phases and elements may have used any of our builds. Put on one zero, their energies agreed within 0.13 meV per atom in nine of ten, but about one magnetic run in fifty ended in another state."}, "notes": ["A learned potential took the relaxation's first steps, and DFT finished it. No distortion of lower symmetry was looked for, except any that an order of spins or orbitals brings, so the crystal may be unstable against one.", "The values with spin–orbit coupling rest on a further run, with no atom moved. All the others leave it out.", "The hull is built from a list of measured and predicted phases of these elements, in the same method. Most of those were relaxed by a learned potential and then loosely by DFT, which in a few left the potential's cell as it was.", "In our tests the cohesive energies of 22 transition metals missed by 0.4 eV per atom on average, and a compound carries its elements' errors in proportion.", "The states at the Fermi level are averaged over about 0.1 eV.", "A label such as Ag1 counts that element's sites, in the structure's order.", "The formation energy is relative to fcc Sr (ferromagnetic in r²SCAN, unlike the real metal; the moments lower that metal by about 8 meV per Sr atom), fcc Ag, α-Ga and grey Sn.", "Our list of phases has no other structure of this formula, so none was compared.", "r²SCAN puts grey tin, the reference for Sn, about 0.1 eV per atom too far below white tin, the metal (against the real difference in Mehl et al., arXiv:2010.07168). So a metal's formation energy can be about 0.1 eV too high for each Sn atom, as our fit to measured intermetallics also finds, with a wide scatter. That changes its energy above the hull only where elemental Sn is a competing phase."], "values": {"formation_energy_eV_per_atom": -0.379, "energy_above_hull_meV_per_atom": 12, "cohesive_energy_eV_per_atom": 3.19, "band_gap_eV": 0.0, "states_at_fermi_level_per_eV_per_atom": 0.27, "unenhanced_sommerfeld_coefficient_mJ_per_K2_per_mol_of_atoms": 0.63, "density_g_per_cm3": 6.84, "volume_Å3_per_atom": 25.34, "magnetic_order": "none", "formation_energy_with_spin_orbit_eV_per_atom": -0.38, "band_gap_with_spin_orbit_eV": 0.0, "states_at_fermi_level_with_spin_orbit_per_eV_per_atom": 0.26, "dimensions_of_bonding": 3, "is_polar": false, "nearest_neighbours_Å": {"Ag–Sn": 2.71, "Ga–Sn": 2.81, "Sr–Ag": 3.49}, "neighbours": {"Sr": "6 Ag (4 at 3.49 and 2 at 3.78 Å), 8 Sn (4 at 3.52 and 4 at 3.81 Å) and 2 Ga at 3.78 Å", "Ag1": "4 Sn at 2.81 Å, 4 Ga at 3.23 Å and 4 Sr at 3.78 Å", "Ag2": "5 Sn (1 at 2.71 and 4 at 2.86 Å) and 4 Sr at 3.49 Å", "Ga": "4 Sn at 2.81 Å, 4 Ag at 3.23 Å and 4 Sr at 3.78 Å", "Sn1 and Sn2": "4 Ag at 2.86 Å, 4 Sn at 3.23 Å and 4 Sr at 3.81 Å [distorted cuboctahedron]", "Sn3": "3 Ag (1 at 2.71 and 2 at 2.81 Å), 2 Ga at 2.81 Å and 4 Sr at 3.52 Å"}, "lowest_mixture_of_other_formulas": [{"formula": "SrAg2Sn2", "space_group": "I4/mmm", "share_of_atoms": 0.75, "formation_energy_eV_per_atom": -0.381, "structure_is_from": "the Materials Project"}, {"formula": "SrGa4", "space_group": "I4/mmm", "share_of_atoms": 0.125, "formation_energy_eV_per_atom": -0.479, "structure_is_from": "the Materials Project"}, {"formula": "SrSn2", "space_group": "P6_3mc", "share_of_atoms": 0.075, "formation_energy_eV_per_atom": -0.604, "structure_is_by_analogy": true}, {"formula": "Sn", "share_of_atoms": 0.05}], "energy_above_that_mixture_meV_per_atom": 12}, "structure": {"cell": {"a": 4.571, "c": 12.126}, "sites": [["Sr", "2g", 0, 0.5, 0.2482], ["Ag", "1a", 0, 0, 0], ["Ag", "2g", 0, 0.5, 0.6424], ["Ga", "1b", 0.5, 0.5, 0], ["Sn", "1c", 0.5, 0.5, 0.5], ["Sn", "1d", 0, 0, 0.5], ["Sn", "2g", 0, 0.5, 0.8657]], "relaxed_in": "r²SCAN", "before_relaxation": {"source": "a calculated one from the Alexandria database", "space_group": "P-4m2", "cell": {"a": 4.663, "c": 12.019}, "sites": [["Sr", "2g", 0, 0.5, 0.2446], ["Ag", "1a", 0, 0, 0], ["Ag", "2g", 0, 0.5, 0.6408], ["Ga", "1b", 0.5, 0.5, 0], ["Sn", "1c", 0.5, 0.5, 0.5], ["Sn", "1d", 0, 0, 0.5], ["Sn", "2g", 0, 0.5, 0.8671]]}}, "notes_on_the_results": {"notes": ["No lower state came from starting with parallel spins."]}, "run_times": {"relaxation_and_ground_state": ["The learned potential PET-MAD, first guess at the structure, which DFT may not use (10 atoms): 12 s on 4 vCPUs (AMD EPYC).", "r²SCAN single point, 5 runs (10 atoms): from 11 s (32 k-points, spin-polarised) to 26 s (384 k-points) on 4 vCPUs (AMD EPYC), summing to 83 s.", "r²SCAN relaxation (10 atoms, 144 k-points, 6 steps): 26 s on 4 vCPUs (AMD EPYC).", "r²SCAN single point with band energies (10 atoms, 196 k-points, bands at 101 k-points): 20 s on 16 vCPUs (AMD EPYC).", "r²SCAN single point with density of states (10 atoms, 147 k-points, 1,176-point k-mesh for the density of states): 15 s on 16 vCPUs (AMD EPYC).", "r²SCAN+SOC single point with density of states (10 atoms, 147 k-points, 1,176-point k-mesh for the density of states): 54 s on 16 vCPUs (AMD EPYC).", "Together these used 32 vCPU-minutes."]}}